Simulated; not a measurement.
{"formula": "Sc4CTe2Se", "space_group": "P2/m", "property": "Bader charges", "method": {"name": "r²SCAN, with Bader's analysis of the density", "program": "our DFT code", "known_error": "In our tests on over 100 crystals, our DFT code's and VASP's mean charges of an element differed by 0.01 e in the median, and by about 0.3 e at most, in perchlorates, where our DFT code's match a calculation with all the electrons."}, "notes": ["Sites are numbered by element in the order of the structure's list, and are given only where an element's atoms differ by 0.05 e or more.", "A Bader charge is not an oxidation state: in a salt it's usually smaller, and in an alloy it also counts how the atoms share the space.", "Our own script averages the atoms' charges, and gives any maximum of the density on a bond between two like atoms of a non-metal or metalloid to those atoms.", "Electrons between the atoms, as in an electride, count as an atom's unless the density has a maximum there.", "The values leave out spin–orbit coupling."], "values": {"mean_charges_e": {"Sc": 1.61, "C": -2.37, "Te": -1.29, "Se": -1.51}, "charges_of_unlike_sites_e": {"Te1": -1.34, "Te2": -1.23}, "mean_basin_volumes_Å3": {"Sc": 11.4, "C": 21.1, "Te": 35.4, "Se": 28.5}}, "structure": {"cell": {"a": 6.697, "b": 3.771, "c": 6.918, "beta": 108.47}, "sites": [["Sc", "2m", 0.2224, 0, 0.8052], ["Sc", "2n", 0.1982, 0.5, 0.1895], ["C", "1a", 0, 0, 0], ["Te", "1f", 0, 0.5, 0.5], ["Te", "1g", 0.5, 0, 0.5], ["Se", "1e", 0.5, 0.5, 0]], "relaxed_in": "r²SCAN", "starting_structure": "a calculated one from the Alexandria database"}, "ground_state": {"method": "r²SCAN", "program": "our DFT code", "energy_above_hull_meV_per_atom": 53, "magnetic_order": "none"}, "run_times": {"this_property": ["Our DFT code, r²SCAN single point with Bader charges (8 atoms, 560 k-points): 15 s on 16 vCPUs (AMD EPYC)."]}}